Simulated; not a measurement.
{"material": "amorphous Si₅₄H₄₆ at 1.704 g/cm³", "family": "covalent amorphous films", "design": {"base": "Si", "second": "H", "second_percent": 46, "third": null, "third_percent": 0, "fourth": null, "fourth_percent": 0, "packing": 83}, "nominal_atomic_percent": {"H": 46.0, "Si": 54.0}, "method": "One cell of this glass, which learned potentials quenched from the melt and DFT then relaxed. One cell's values scatter about the glass's. Springs hindered gas molecules from forming while it was hot, and where there is Si they also hinder any O from bonding to C or H. The density is an input. So fast a quench leaves far more dangling bonds than a real film has, and the composition may really crystallise or unmix. VASP then calculated the cells in r²SCAN+rVV10 at one k-point, without spin. A cell counts as relaxed if no force is over 0.15 eV/Å. A learned potential proposes how the ions follow a strain or a field, and directions in which it slides are pinned. That can leave one cell's modulus a fifth too high. The moduli are Voigt's averages, an upper bound. Neighbours are counted within 0.4 Å of the sum of their covalent radii but not across four-membered rings, and their means are over the atoms other than hydrogen. The mean bond length averages each kind of bond's median, and leaves out bonds to hydrogen. The formation energy is from the elements' crystals and molecules, whose runs had their own cutoff and k-meshes, with no correction. The electrons' responses are plain r²SCAN's. The spectrum is of independent electrons on a finer mesh, with the empty bands raised by HSE06's shift. The index is at 633 nm, from ε∞ in a finite field, with that spectrum's dispersion. A defect's absorption can pull a cell's index below √ε∞.", "check_against_measurements": {"summary": "Against measurements on deposited films, at their measured densities, this method's mean error, and its root-mean-square error in a change, were: Young's modulus 15% high and 31% (9 cases, and 4 with no value); index 31% high and 76% (10 cases, and 7 with no value); dielectric constant κ 4% low and 23% (13 cases, and 1 with no value). Over amorphous materials of all sorts, they were 1% high and 2% for 50 bond lengths, and 1% high and 13% for 53 coordination numbers. The index did no better than predicting no change. No formation energy or thermal conductivity was compared.", "properties": {"Young's modulus": {"bar": "missed, with an error in a change of 31%, against a bar of 22% and 143% for predicting no change", "least_change_taken_as_resolved": "37%"}, "dielectric constant κ": {"bar": "missed, with an error in a change of 23%, against a bar of 15% and 40% for predicting no change", "least_change_taken_as_resolved": "27%"}, "mean bond length": {"bar": "missed, with an error in a change of 2.7% among films, against a bar of 2% and 22% for predicting no change", "least_change_taken_as_resolved": "4%"}, "mean coordination number": {"bar": "missed, with an error in a change of 13% (15% among films), against a bar of 10% and 69% for predicting no change", "least_change_taken_as_resolved": "17%"}}, "failed": {"refractive index": "an error in a change of 76%, against a bar of 3.5% and 18% for predicting no change"}}, "atoms_in_the_cell": {"H": 68, "Si": 80}, "density_g_per_cm3": 1.704, "youngs_modulus_gpa": 38.387, "mean_coordination": 4.0, "mean_bond_length_angstrom": 2.341, "formation_energy_ev_per_atom": 0.16, "pressure_gpa": 0.587, "bulk_modulus_gpa": 24.512, "shear_modulus_gpa": 15.491, "failures": [], "structure_from_the_learned_potential": {"cubic_cell_side_angstrom": 13.116, "positions_angstrom": {"H": [[1.293, 6.995, 7.268], [4.226, 7.09, 6.456], [2.751, 1.285, 5.582], [0.539, 12.014, 7.569], [12.4, 4.072, 5.722], [9.911, 2.861, 5.489], [5.086, 1.816, 5.77], [7.812, 3.293, 12.192], [9.765, 4.046, 2.096], [2.343, 0.658, 2.138], [12.042, 12.865, 9.983], [3.437, 4.246, 9.496], [0.934, 10.329, 2.106], [1.466, 4.817, 8.367], [2.309, 9.149, 0.709], [1.73, 4.238, 5.573], [11.458, 2.183, 10.208], [12.548, 8.598, 8.826], [9.955, 0.279, 5.175], [10.8, 4.212, 7.596], [10.066, 0.988, 7.329], [4.082, 1.658, 3.652], [9.411, 3.588, 9.685], [12.89, 8.26, 5.977], [8.076, 3.98, 4.418], [2.104, 2.814, 2.966], [3.125, 0.186, 8.021], [9.851, 11.591, 6.757], [3.621, 9.629, 5.866], [4.701, 11.798, 6.682], [0.047, 5.681, 0.011], [12.17, 0.744, 2.923], [0.752, 6.765, 10.718], [1.585, 9.935, 10.718], [6.257, 1.94, 7.351], [0.708, 11.006, 12.265], [0.971, 0.734, 4.346], [0.425, 2.864, 6.687], [10.51, 1.762, 12.291], [7.748, 6.821, 3.407], [8.022, 1.609, 4.679], [12.823, 0.795, 7.559], [7.949, 5.451, 0.919], [12.216, 10.07, 1.895], [5.496, 10.994, 10.813], [6.323, 12.992, 9.059], [1.598, 4.473, 11.489], [5.664, 8.649, 10.4], [3.512, 11.894, 10.624], [0.291, 0.164, 12.669], [6.277, 5.625, 4.468], [6.07, 6.073, 2.095], [12.574, 5.681, 8.068], [3.717, 9.626, 9.718], [5.835, 3.3, 3.475], [9.212, 5.384, 6.093], [7.996, 5.095, 10.856], [3.582, 2.509, 7.664], [9.149, 1.739, 2.087], [0.583, 8.054, 1.322], [12.277, 1.852, 0.655], [1.4, 9.972, 6.717], [5.662, 4.479, 9.183], [0.016, 8.194, 12.365], [6.167, 12.845, 5.105], [3.297, 12.575, 4.401], [10.516, 12.567, 2.08], [10.505, 5.31, 11.98]], "Si": [[8.438, 2.874, 5.333], [2.237, 6.848, 10.608], [10.104, 11.931, 5.327], [2.718, 1.561, 8.415], [8.5, 7.634, 12.242], [12.284, 5.448, 5.2], [3.175, 4.354, 5.219], [9.733, 9.123, 2.87], [12.283, 11.315, 4.803], [4.129, 5.68, 6.943], [2.283, 2.087, 1.676], [7.14, 6.321, 10.872], [10.304, 5.435, 2.041], [10.58, 12.592, 10.128], [9.23, 6.932, 3.423], [11.659, 8.153, 12.524], [0.221, 7.722, 2.719], [1.102, 3.072, 11.364], [2.851, 4.943, 1.216], [10.16, 10.378, 9.611], [3.378, 6.467, 12.655], [10.169, 8.382, 10.771], [10.305, 6.337, 13.049], [10.113, 8.069, 7.103], [6.542, 4.979, 0.941], [5.392, 9.471, 1.276], [3.544, 8.77, 13.081], [0.549, 4.807, 1.12], [3.039, 1.907, 10.698], [0.691, 7.083, 5.912], [7.343, 12.185, 2.56], [9.925, 6.737, 9.031], [0.163, 10.781, 6.842], [3.269, 12.893, 11.705], [2.821, 9.118, 10.78], [5.555, 8.765, 3.61], [7.843, 8.681, 7.298], [7.241, 9.442, 12.944], [7.345, 12.408, 8.131], [8.55, 10.784, 4.032], [10.375, 12.003, 0.704], [2.05, 7.6, 4.099], [11.95, 9.45, 3.424], [6.163, 4.985, 7.865], [6.108, 11.831, 6.192], [10.935, 9.785, 0.948], [9.896, 0.403, 12.151], [12.437, 5.588, 2.894], [6.163, 2.975, 2.058], [7.76, 1.276, 1.798], [8.38, 2.572, 9.333], [1.317, 12.219, 12.863], [6.916, 9.769, 5.336], [6.449, 9.859, 10.772], [0.108, 12.991, 3.505], [0.461, 2.024, 7.901], [9.282, 0.601, 8.533], [4.417, 2.256, 0.717], [0.404, 2.631, 0.42], [5.348, 5.403, 12.072], [5.465, 6.467, 3.554], [3.328, 11.53, 3.345], [11.456, 4.945, 8.716], [2.759, 5.387, 8.831], [3.466, 9.426, 4.397], [5.029, 0.051, 0.112], [11.691, 9.532, 8.025], [7.919, 10.315, 8.977], [10.149, 6.393, 5.505], [4.854, 3.108, 11.669], [1.422, 11.738, 2.041], [3.848, 2.116, 5.036], [7.461, 0.462, 12.684], [8.13, 11.458, 0.496], [5.158, 11.704, 1.914], [3.288, 5.743, 3.352], [7.067, 2.346, 11.29], [7.568, 6.702, 8.596], [7.262, 3.038, 7.352], [12.535, 3.087, 9.73]]}}, "structure_relaxed_by_dft": {"cubic_cell_side_angstrom": 13.116, "positions_angstrom": {"H": [[1.281, 7.009, 7.271], [4.223, 7.078, 6.506], [2.773, 1.291, 5.649], [0.416, 12.058, 7.514], [12.379, 4.086, 5.759], [9.938, 2.856, 5.475], [5.113, 1.886, 5.797], [7.85, 3.34, 12.184], [9.766, 4.021, 2.157], [2.251, 0.648, 2.173], [12.098, 12.753, 9.853], [3.421, 4.276, 9.586], [0.936, 10.345, 2.083], [1.44, 4.825, 8.435], [2.344, 9.233, 0.714], [1.695, 4.251, 5.634], [11.464, 2.167, 10.065], [12.495, 8.58, 8.808], [9.927, 0.269, 5.168], [10.795, 4.206, 7.583], [10.076, 0.956, 7.351], [4.08, 1.675, 3.674], [9.416, 3.598, 9.666], [12.838, 8.28, 5.982], [8.087, 3.976, 4.402], [2.149, 2.838, 2.959], [3.207, 0.261, 8.019], [9.794, 11.54, 6.732], [3.592, 9.69, 5.864], [4.721, 11.838, 6.661], [0.029, 5.703, 0.072], [12.184, 0.78, 2.971], [0.724, 6.814, 10.708], [1.598, 9.976, 10.721], [6.299, 1.894, 7.35], [0.651, 10.997, 12.278], [0.984, 0.677, 4.422], [0.504, 2.878, 6.653], [11.058, 1.661, 12.164], [7.738, 6.785, 3.468], [8.039, 1.588, 4.653], [12.889, 0.827, 7.6], [7.805, 5.527, 1.009], [12.216, 10.091, 1.888], [5.497, 10.987, 10.893], [6.305, 13.019, 9.067], [1.561, 4.493, 11.513], [5.658, 8.624, 10.426], [3.397, 11.926, 10.546], [0.239, 0.179, 12.637], [6.246, 5.603, 4.508], [5.937, 6.088, 2.12], [12.56, 5.743, 8.046], [3.733, 9.646, 9.696], [5.842, 3.247, 3.485], [9.216, 5.376, 6.117], [7.917, 5.038, 10.753], [3.64, 2.615, 7.712], [9.171, 1.725, 2.002], [0.583, 8.041, 1.314], [12.319, 1.839, 0.758], [1.368, 10.007, 6.719], [5.657, 4.417, 9.209], [13.113, 8.204, 12.373], [6.226, 12.876, 5.09], [3.344, 12.6, 4.358], [10.569, 12.456, 2.078], [10.508, 5.246, 11.977]], "Si": [[8.46, 2.857, 5.31], [2.217, 6.894, 10.633], [10.066, 11.914, 5.307], [2.786, 1.628, 8.441], [8.486, 7.566, 12.209], [12.294, 5.45, 5.195], [3.133, 4.355, 5.246], [9.686, 9.092, 2.846], [12.24, 11.3, 4.767], [4.105, 5.663, 6.983], [2.333, 2.074, 1.683], [7.083, 6.282, 10.856], [10.294, 5.412, 2.046], [10.646, 12.575, 10.171], [9.217, 6.902, 3.436], [11.638, 8.116, 12.531], [0.217, 7.726, 2.717], [1.073, 3.084, 11.39], [2.916, 4.926, 1.234], [10.131, 10.376, 9.621], [3.326, 6.518, 12.696], [10.155, 8.367, 10.762], [10.289, 6.283, 13.036], [10.074, 8.085, 7.082], [6.422, 4.966, 0.993], [5.444, 9.439, 1.283], [3.565, 8.809, 13.072], [0.589, 4.801, 1.134], [3.026, 1.918, 10.746], [0.661, 7.114, 5.922], [7.39, 12.161, 2.433], [9.908, 6.732, 9.017], [0.102, 10.785, 6.819], [3.233, 12.867, 11.696], [2.842, 9.161, 10.775], [5.528, 8.751, 3.626], [7.803, 8.684, 7.292], [7.309, 9.412, 12.961], [7.343, 12.424, 8.158], [8.528, 10.781, 3.974], [10.48, 12.024, 0.642], [2.04, 7.637, 4.124], [11.906, 9.434, 3.377], [6.146, 4.932, 7.885], [6.136, 11.869, 6.189], [10.898, 9.772, 0.942], [10.062, 0.538, 12.165], [12.442, 5.581, 2.888], [6.143, 2.91, 2.063], [7.779, 1.265, 1.706], [8.387, 2.567, 9.344], [1.266, 12.235, 12.838], [6.9, 9.786, 5.315], [6.44, 9.839, 10.811], [0.113, 12.991, 3.522], [0.53, 2.072, 7.895], [9.313, 0.577, 8.575], [4.441, 2.081, 0.728], [0.427, 2.619, 0.46], [5.27, 5.412, 12.08], [5.397, 6.451, 3.625], [3.349, 11.563, 3.293], [11.458, 4.966, 8.687], [2.742, 5.399, 8.887], [3.449, 9.481, 4.391], [5.085, 13.073, 13.106], [11.643, 9.53, 8.011], [7.883, 10.311, 8.998], [10.148, 6.385, 5.516], [4.852, 3.086, 11.728], [1.408, 11.767, 2.021], [3.854, 2.126, 5.065], [7.481, 0.45, 12.605], [8.23, 11.476, 0.354], [5.181, 11.682, 1.847], [3.222, 5.759, 3.382], [7.09, 2.36, 11.316], [7.543, 6.681, 8.583], [7.286, 3.012, 7.337], [12.545, 3.118, 9.702]]}}, "run_times": ["melt and quenches on learned NEPs in LAMMPS, and an anneal on PET-MAD-S 1.6, 6 runs (147 to 148 atoms): 4,456 to 7,806 s each on 4 vCPUs (AMD EPYC, Intel Xeon).", "r²SCAN+rVV10 relaxation in VASP, 6 runs (147 to 148 atoms): 428 to 854 s each on 16 vCPUs (AMD EPYC, Intel Xeon).", "r²SCAN response to a field in VASP, 3 runs (147 to 148 atoms): 809 to 2,265 s each on 16 vCPUs (AMD EPYC, Intel Xeon).", "r²SCAN+rVV10 force constants in VASP, 3 runs (147 to 148 atoms): 409 to 632 s each on 16 vCPUs (AMD EPYC, Intel Xeon).", "r²SCAN+rVV10 elastic constants in VASP, 6 runs (147 to 148 atoms): 664 to 1,122 s each on 16 vCPUs (AMD EPYC, Intel Xeon).", "HSE06 levels in VASP, 4 runs (147 to 148 atoms): 75 to 595 s each on 16 vCPUs (AMD EPYC, Intel Xeon).", "r²SCAN optical spectrum in VASP, 4 runs (147 to 148 atoms): 361 to 608 s each on 16 vCPUs (AMD EPYC).", "r²SCAN response to a field in VASP, with no result: 84 s on 16 vCPUs (AMD EPYC)."]}